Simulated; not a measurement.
{"step": "Ni(CH2CHCH2)(Cp)* → Ni(CH2CHCH2)* + (Cp)*", "covered_by": "Ni*, 24 in the cell, or 22.9 a nm²", "abbreviations": {"Cp": "cyclopentadienyl, C5H5"}, "face": "δ-Ni₂Si(100)", "about": "Part of a network of reactions for the thermal atomic layer deposition of Ni2Si on itself. The slab was cut from the crystal at rev-vdW-DF2's lattice (a = 5.016, b = 3.715, c = 7.040 Å), and is 6.9 Å thick, with its lowest 44% of atoms held and Ni outermost. In rev-vdW-DF2 it had the lowest surface energy, by only 1 to 3%, of 57 endings of 9 low-index faces that aren't polar, each in its smallest cell, at chemical potentials midway between those of the film's equilibria with its two neighbouring solids. In rev-vdW-DF2's tests of this slab with Cl, CO and an adatom, a finer k-mesh than the energies' moved an energy of adsorption by up to 0.007 eV (0.5%), a wider cell (where the site was the same) by 0.009 eV (0.7%), and more held layers by 0.07 eV (5.0%), where the percentages are of those energies' mean size. The film is taken to be this form of the crystal, though it may grow in another, or be amorphous.", "method": "Plane-wave PAW DFT in our DFT code. rev-vdW-DF2 made the structures and vibrations, from starts that learned potentials proposed, and r²SCAN+rVV10, optB88-vdW and RPBE are single points on those structures. optB88-vdW is close kin to rev-vdW-DF2, so their agreement shows little. RPBE has no dispersion, so it binds large fragments too weakly, to the slab and to each other. A star marks what is adsorbed. Energies are electronic, with no zero-point energy unless they say so. PET-MAD ran with D3 dispersion. The slab is Ni48Si24, with its lowest 32 atoms held, in a cell of 1.05 nm² by 25 Å, with a dipole correction. Its k-mesh is 2×2 shifted for structures and 3×3 for energies, which are extrapolated from a Gaussian smearing of 0.2 eV. Each energy had a search for lower electronic states. rev-vdW-DF2's also tested for a magnet, and the other methods have spin only where it found one. In a bond or a structure the slab's atoms are marked (s) and the layer's (l), and z is from the slab's highest atom under the layer alone. Atoms count as bonded within 1.22 times the sum of their covalent radii plus 0.1 Å, and hollows of different stacking aren't told apart. Wavenumbers are with the slab held still, so by the reduced mass the stretch of a bond to one of its atoms is too low, by up to about half where that atom is much the lighter. The layer is held still too, so the stretch of a heavy atom's bond to one of its light atoms can be several times too low. The layer serves as the surface. Its atoms stay near their places in the lowest arrangement found in which all touch the slab, and none of the slab's moves by over about 1.8 Å. Each energy is taken against that layer alone. Whatever the equation names is added to the whole layer. Whether such a layer would form, or last at a process's temperature, isn't tested here. Each reactant and product is at its lowest found, in a cell of its own with the whole layer.", "the_layer_alone_in_rev-vdW-DF2": {"copies_by_their_bonds": {"Ni to 1 Ni": 8, "Ni to 3 Ni and 2 Si": 4, "Ni to 3 Ni": 4, "Ni to 1 Ni and 1 Si": 4, "Ni to 4 Ni and 1 Si": 4}, "contacts_of_bonding_length_between_copies": {"Ni–Ni": 72}}, "search": "The learned potential PET-MAD began 32 scans, and refined the lowest. DFT tried 1 of its lowest paths, and a lower one may exist. Moves between sites are taken to be faster than the step.", "known_errors": ["Against 15 barriers of small molecules on Ru, Rh, Ir and NiAl, derived from measurements (three are those of functionals that match molecular beams, one of them RPBE), the mean absolute error was 0.41 eV (46% of the mean size) in rev-vdW-DF2, 0.50 (55%) in r²SCAN+rVV10, 0.35 (39%) in optB88-vdW and 0.16 (18%) in RPBE. On average rev-vdW-DF2 put the 7 from the gas 0.56 eV (77%) too low, the 5 splittings on the surface 0.29 eV (31%) too low and the 3 recombinations 0.28 eV (22%) too high. In rev-vdW-DF2, 29 differences between them of over 0.2 eV (0.87 on average) were 58% off, and 86% had the right sign. So rev-vdW-DF2 missed our pass mark (0.2 eV and 25%, with differences under 50% off and 85% right in sign). RPBE met it. Trends between faces are barely tested. No measured case had a halogen, a precursor or a large ligand, or was on Mo or a silicide.", "In all 26 whole reactions that were checked against tabulated enthalpies (of metal halides, carbonyls and RuO₄), all four methods put the way from the gaseous precursor to the film too far uphill, by a mean 1.6 to 1.9 eV a molecule (47% to 57% of the mean size). Their spread doesn't show this error, and how it's shared among the steps is unknown.", "That check is of clean faces. Among spectators only two values were checked, water's binding among O on Ru and CO's barrier to burning among O on Rh (with 0.44 of a layer, against the measured 0.5), and the mean absolute error was 0.18 eV (20% of the mean size) in rev-vdW-DF2, 0.33 (37%) in r²SCAN+rVV10, 0.18 (21%) in optB88-vdW and 0.27 (30%) in RPBE. These are too few for a pass.", "A lower arrangement may exist. A fragment that is no step's reactant has seldom had such a start.", "Of 161 random states and tops on covered faces, a search twice as long from another seed found one lower by over 0.1 eV for 29 (18%), by 1.12 eV at most, and only a higher one for 25. It found one for 1 of the 2 that had none.", "In 14 random cases with no spin in the narrower cells, VASP's r²SCAN+rVV10 gave the saddles' heights over their two ends within 0.008 eV of this program's on average (1.0% of their mean size), and 0.04 eV at worst."], "outcome": "The top is a saddle that was converged on DFT's forces, with a negative curvature along its mode. DFT relaxations from its two sides gave the structures before and after it. Those could stop at 0.05 eV/Å, so either may be a shelf and no true minimum.", "top_above_the_reactants_eV": {"covered": {"rev-vdW-DF2": 0.26, "r²SCAN+rVV10": 0.13, "optB88-vdW": 0.26, "RPBE": 0.22, "range": "0.13 eV, 60% of their mean size (0.13 eV without RPBE)"}, "clean": {"rev-vdW-DF2": 0.27, "r²SCAN+rVV10": 0.26, "optB88-vdW": 0.28, "RPBE": 0.19}}, "top_above_the_free_molecule_eV": {"covered": {"rev-vdW-DF2": -3.71, "r²SCAN+rVV10": -3.92, "optB88-vdW": -3.58, "RPBE": -1.43, "range": "2.49 eV, 79% of their mean size (0.34 eV without RPBE)", "signs": "agree"}, "clean": {"rev-vdW-DF2": -2.98, "r²SCAN+rVV10": -3.3, "optB88-vdW": -2.82, "RPBE": -1.1}}, "rise_of_the_top_from_the_clean_face_eV": {"rev-vdW-DF2": -0.73, "r²SCAN+rVV10": -0.62, "optB88-vdW": -0.76, "RPBE": -0.33, "range": "0.43 eV, 70% of their mean size (0.14 eV without RPBE)", "signs": "agree"}, "rates": {"about": "By transition-state theory, at kT/h over the highest in free energy of the top and the two sides, with no tunnelling, diffusion or count of equivalent paths. Where two fragments meet, a constant is per site, and is to be multiplied by both coverages. The adsorbate's atoms vibrate harmonically on a rigid slab, with imaginary modes and those under 50 cm⁻¹ raised to that, which understates the entropy of what is loosely bound. They leave out the layer's own vibrations and the entropy of its arrangements. The products apart have no energy here, so no rise to them is counted.", "°C": [200, 300, 400], "forward": {"rev-vdW-DF2_zero_point_change_to_the_top_eV": -0.01, "rev-vdW-DF2_prefactor_over_the_top_at_300_°C_per_s": "1.7e+12", "log10_rate_constant_per_s": {"rev-vdW-DF2": [9.5, 10.0, 10.3], "r²SCAN+rVV10": [11.0, 11.2, 11.3], "optB88-vdW": [9.6, 10.1, 10.4], "RPBE": [10.0, 10.4, 10.7], "range": [1.5, 1.2, 1.0], "range_without_RPBE": [1.5, 1.2, 1.0]}}, "from_the_gas": {"about": "Of an ideal gas that is trapped at every collision, and then either leaves or takes this step, on 15 sites a nm².", "collisions_per_site_and_s_at_10_Pa": [6300.0, 5700.0, 5300.0], "log10_chance_per_collision": {"rev-vdW-DF2": [0.0, 0.0, 0.0], "r²SCAN+rVV10": [0.0, 0.0, 0.0], "optB88-vdW": [0.0, 0.0, 0.0], "RPBE": [0.0, 0.0, 0.0], "range": [0.0, 0.0, 0.0], "range_without_RPBE": [0.0, 0.0, 0.0]}}}, "in_rev-vdW-DF2": {"apart": {"Ni(CH2CHCH2)(Cp)*": "Ni to 5 Ni; C to 2 Ni (×2); C to 1 Ni (×5)"}, "along_the_path": {"before": {"eV_against_the_top_on_the_structures_mesh": -0.16, "parting_Ni1–C16_Å": 2.05, "bonded": "Ni to 6 Ni; C to 2 Ni (×2); H to 1 Ni (×2); C to 1 Ni (×4)"}, "top": {"eV_against_the_top_on_the_structures_mesh": 0.0, "parting_Ni1–C16_Å": 2.69, "bonded": "Ni to 6 Ni; C to 2 Ni (×2); H to 1 Ni (×2); C to 1 Ni (×4)"}, "after": {"eV_against_the_top_on_the_structures_mesh": -0.63, "parting_Ni1–C16_Å": 3.9, "bonded": "Ni to 6 Ni; C to 2 Ni (×3); H to 1 Ni (×2); C to 1 Ni (×4)"}}, "at_the_top": {"bonds_to_the_slab_Å": {"Ni1–Ni(l)": [2.38, 2.38, 2.44, 2.46, 2.46, 2.57], "C2–Ni(l)": [2.0, 2.09], "H4–Ni(l)": [1.75], "C7–Ni(l)": [2.0, 2.09], "H8–Ni(l)": [1.75], "C10–Ni(l)": [2.1], "C12–Ni(l)": [2.1], "C14–Ni(l)": [2.06], "C18–Ni(l)": [2.06]}, "own_bonds_Å": {"C2–H4": 1.16, "Ni1–C5": 2.04, "C2–C5": 1.48, "C5–C7": 1.48, "C7–H8": 1.16, "C10–C12": 1.49, "C12–C14": 1.45, "C14–C16": 1.43, "C10–C18": 1.45, "C16–C18": 1.43}, "bader_charge_e": -0.74, "bader_charges_e": {"Ni1": 0.15, "C2": -0.23, "C5": -0.11, "C7": -0.23, "C10": -0.14, "C12": -0.14, "C14": -0.12, "C16": -0.08, "C18": -0.12}, "work_function_eV": {"the_layer_alone": 4.95, "with_it": 4.07}, "moment_of_the_cell_μB": {"the_layer_alone": 10.81, "with_it": 8.11}, "wavenumbers_cm-1": "74i 108 109 137 147 175 196 202 214 231 241 327 343 408 411 441 561 562 613 622 681 702 710 716 732 758 818 819 889 933 941 950 1012 1014 1016 1068 1087 1149 1191 1207 1238 1264 1285 1328 1346 1347 1353 2338 2345 2891 2967 2968 2990 3002 3063 3066 3102", "structure_Å": "Ni1 0.00 0.00 2.89; C2 -2.57 -0.83 3.76; H3 -2.89 0.02 4.38; H4 -3.30 -1.70 3.98; C5 -1.17 -1.24 4.01; H6 -0.70 -0.74 4.88; C7 -0.69 -2.61 3.76; H8 -1.52 -3.39 3.98; H9 0.18 -2.89 4.38; C10 3.44 2.55 3.90; H11 4.47 2.85 4.16; C12 2.37 3.58 3.90; H13 2.61 4.61 4.15; C14 1.16 2.92 4.34; H15 0.28 3.42 4.75; C16 1.45 1.53 4.56; H17 0.80 0.85 5.10; C18 2.85 1.31 4.34; H19 3.39 0.45 4.75; Ni(l) -0.23 -0.25 0.48; Ni(l) 1.35 1.42 1.22; Ni(l) 1.95 -0.74 1.74; Ni(l) -0.84 1.91 1.75; Ni(l) 0.26 -2.29 2.03; Ni(l) -2.30 0.14 2.03; Ni(l) -3.93 -1.57 2.35; Ni(l) -1.36 -4.01 2.35; Ni(l) 3.46 1.08 2.39; Ni(l) 0.90 3.52 2.39"}}, "notes": ["The two faces' tops are bound in unlike ways, so their difference includes a change of path."], "doubts": ["Some of these results are doubtful; see the notes after them."], "notes_on_the_results": {"doubts": ["Ni(CH2CHCH2)(Cp)* has a moment in r²SCAN+rVV10 that differs from rev-vdW-DF2's by over 2 μB, so that energy may include the slab's own magnetism.", "Ni(CH2CHCH2)(Cp)* has a ring that lies on the surface, and holds its Ni by only one carbon, so it's well on the way to splitting.", "In rev-vdW-DF2 2 of 6 starts of Ni(CH2CHCH2)(Cp)* didn't stay as they were. The lowest of those became Ni(Cp)* + CH2CHCH2*, 0.17 eV above the given state, which may be short-lived.", "Ni(CH2CHCH2)(Cp)* on the clean face has a ring that lies on the slab, and holds its Ni by only one carbon, so it's well on the way to splitting.", "The top has a moment in r²SCAN+rVV10 that differs from rev-vdW-DF2's by over 2 μB, so that energy may include the slab's own magnetism.", "The top had the program's warning on its electronic state: unconfirmed state.", "The layer alone has a moment in r²SCAN+rVV10 that differs from rev-vdW-DF2's by over 2 μB, so that energy may include the slab's own magnetism."]}, "run_times": ["a search for a fragment's layers with the learned potential PET-MAD (97 atoms): 2,556 s on 16 vCPUs (AMD EPYC).", "anneals by molecular dynamics, and relaxations with a learned potential, and not DFT (96 atoms): 114 s on one shared H100.", "relaxations with a learned potential, and not DFT (96 atoms): 1 s on one shared H100.", "rev-vdW-DF2 relaxation of a slab in our DFT code, 5 runs (96 atoms): 242 to 496 s each on 16 vCPUs (AMD EPYC, Intel Xeon).", "rev-vdW-DF2 single point on a slab in our DFT code, with a search for lower electronic states, 3 runs (96 atoms): 377 to 910 s each on 16 vCPUs (AMD EPYC, Intel Xeon).", "a search for a fragment's poses with the learned potential PET-MAD (115 atoms): 1,874 s on 16 vCPUs (AMD EPYC).", "a search for a step's saddles with the learned potential PET-MAD (115 atoms): 944 s on 16 vCPUs (Intel Xeon).", "rev-vdW-DF2 search for a saddle and its ends in our DFT code, with the learned potential PET-MAD choosing the steps (115 atoms): 1,677 s on 16 vCPUs (AMD EPYC).", "r²SCAN+rVV10 single point on a slab in our DFT code, with a search for lower electronic states (96 atoms): 1,243 s on 16 vCPUs (Intel Xeon).", "optB88-vdW single point on a slab in our DFT code, with a search for lower electronic states (96 atoms): 943 s on 16 vCPUs (Intel Xeon).", "RPBE single point on a slab in our DFT code, with a search for lower electronic states (96 atoms): 274 s on 16 vCPUs (AMD EPYC).", "rev-vdW-DF2 single point on a slab in our DFT code, with a search for lower electronic states (115 atoms): 477 s on 32 vCPUs (AMD EPYC).", "r²SCAN+rVV10 single point on a slab in our DFT code, with a search for lower electronic states (115 atoms): 573 s on 32 vCPUs (AMD EPYC).", "optB88-vdW single point on a slab in our DFT code, with a search for lower electronic states (115 atoms): 421 s on 32 vCPUs (Intel Xeon).", "RPBE single point on a slab in our DFT code, with a search for lower electronic states (115 atoms): 185 s on 32 vCPUs (Intel Xeon).", "rev-vdW-DF2 force constants of an adsorbate by finite differences in our DFT code, 4 runs (115 atoms): 772 to 1,019 s each on 16 vCPUs (AMD EPYC)."]}